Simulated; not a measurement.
{"formula": "Cr2RhN", "space_group": "P-6m2", "property": "orbital make-up of the electronic states", "method": {"name": "r²SCAN, with Löwdin's projections of the states", "program": "our DFT code", "known_error": "In our tests on 61 crystals, our DFT code and VASP agreed within 0.05 eV on a centre and 1 point on a share nine times in ten, but another choice of orbitals often changes a share by 10 to 60% of itself, and typically moves a centre by 0.1 eV, or by 0.3 for an early metal's d and 0.7 for a metal's p."}, "notes": ["Our DFT code projects the states on free atoms' orbitals, made orthogonal by Löwdin's method, and our own script averages over energy, so counts and shares are approximate.", "A shell's centre is the mean energy of the middle 80% of its filled states, over all its element's atoms, and its marks are the means around their 10% and 90% points. Its count includes its share of the bonds, so a formally empty shell has one too.", "What a shell has below the lowest energy that is counted, as in the 2s bands of N, O and F, is left out, so its count can be short.", "Energies are from the Fermi level, and states are counted down to −12 eV. A shell may have gaps between its marks, so its centre is a mean and needn't be a level. Weight in a distant band can pull a mark far out, and the centre too.", "Densities of states are of both spins, and are converged to about 5%, except beside narrow peaks and in dips. Those at the Fermi level are averaged over about 0.1 eV, so beside a steep edge they take in its tail.", "The rest of the states lies in shells that aren't named, such as most elements' outer s, or in no orbital, as between the atoms. Most metals' empty p shells aren't projected on, so their neighbours' counts and shares take in part of that weight.", "The remaining notes are on the crystal's structure and ground state.", "A non-collinear magnetic order, of which none was calculated, may be lower.", "r²SCAN can give a metal moments that are too large, or that the real one lacks, and can choose the wrong order."], "caution": "The crystal's structure or ground state is in some doubt; see the notes after the results.", "structure": {"cell": {"a": 2.763, "c": 6.767}, "sites": [["Cr", "2g", 0, 0, 0.3156], ["Rh", "1c", "1/3", "2/3", 0], ["N", "1f", "2/3", "1/3", 0.5]], "relaxed_in": "r²SCAN", "starting_structure": "a calculated one from the Alexandria database"}, "values": {"filled_shells": {"Cr 3d": {"electrons_per_atom": 4.7, "centre_eV": -2.48, "lower_mark_eV": -5.7, "upper_mark_eV": -0.5}, "Rh 4d": {"electrons_per_atom": 8.2, "centre_eV": -2.84, "lower_mark_eV": -4.6, "upper_mark_eV": -0.9}, "N 2p": {"electrons_per_atom": 4.2, "centre_eV": -5.24, "lower_mark_eV": -7.1, "upper_mark_eV": -2.1}}, "states_at_the_fermi_level_per_eV_per_atom": 0.66, "mean_states_per_eV_per_atom_in_ranges_from_the_fermi_level": {"−1.5 to 0 eV": 0.91, "−0.3 to 0 eV": 0.75, "0 to 0.3 eV": 0.52, "0 to 1.5 eV": 0.6}, "shares_at_the_fermi_level_percent": {"Cr 3d": 53, "Rh 4d": 28, "N 2p": 10, "the rest": 9}, "states_at_the_fermi_level_per_eV_per_atom_of_its_element": {"Cr 3d": 0.7, "Rh 4d": 0.74, "N 2p": 0.26}}, "ground_state": {"method": "r²SCAN", "program": "our DFT code", "energy_above_hull_meV_per_atom": 92, "magnetic_order": "antiferromagnetic"}, "notes_on_the_results": {"notes": ["Within 1.5 eV of the Fermi level the density of states, per eV and atom and averaged over about 0.1 eV, is highest (1.22) at the lower end of that range. Within 1.5 eV of the Fermi level it is lowest (0.24) at +0.65 eV.", "The remaining notes are on the crystal's structure and ground state.", "In its magnetic order, a distortion strains the crystal by up to 0.4% and shifts atoms by up to 0.05 Å, which is averaged out in the structure that is given."]}, "run_times": {"this_property": ["Our DFT code, r²SCAN single point with density of states (16 atoms, 336 k-points, 1,680-point k-mesh for the density of states, spin-polarised): 3.2 min on 16 vCPUs (AMD EPYC)."]}}